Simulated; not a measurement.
{"formula": "Na5Eu4Si4O16F", "space_group": "I-4", "property": "Mössbauer parameters", "of": {"nucleus": "151Eu"}, "method": {"name": "r²SCAN", "program": "dft", "known_error": "In our tests its isomer shifts missed 26 measured ones by 1.3 mm/s on average, of a range of 14."}, "notes": ["The parameters are for atoms at rest. Velocities are for the γ ray of 21.54 keV. The coupling is eQVzz, for the ground level's tabulated quadrupole moment Q of +903 mb (Stone, IAEA, INDC(NDS)-0833, 2021).", "The isomer shift is against EuF₃, from the density at the nucleus by a straight line that is fitted to the measured shifts of 26 sites. It spreads the shifts of Eu(II) about half as widely again as they are measured. For Eu(III) it has held only in oxides and a fluoride. Beside Cl and Br, r²SCAN left that ion partly divalent, and its shift 4 mm/s too low. We haven't compared this nucleus's calculated couplings with measured ones.", "Spin–orbit coupling is left out, which can move the gradients at and beside Eu. In our tests it moved some heavy elements' by next to nothing, and Bi's in Bi₂Se₃ by over half.", "The gradients are those of the magnetic state, whose order, uneven filling of the orbitals or slight distortion can give a site a gradient or an asymmetry that the structure's symmetry forbids.", "The line was fitted to shifts from −13.6 to +0.8 mm/s, so one outside that range may be further off.", "The remaining notes are on the crystal's structure and ground state.", "r²SCAN puts Eu's filled 4f levels too high, which narrows the gap of a compound of divalent Eu or closes it, and its volume can be 5% too small. It also binds trivalent Eu too weakly, by about 0.6 eV for each Eu atom beyond its usual error, in our test against measurement.", "Beside the open 4f shell of trivalent Ce, Eu or Yb, the gap in r²SCAN usually opens at the 4f levels, and was 4 to 8 times too narrow in our tests on five oxides.", "r²SCAN can choose the wrong magnetic order, or give one to a crystal that really has none."], "caution": "The crystal's structure or ground state is in some doubt; see the notes after the results.", "values": {"sites": {"Eu": {"isomer_shift_mm_per_s": 1.4, "quadrupole_coupling_mm_per_s": null}}}, "structure": {"cell": {"a": 11.755, "c": 5.463}, "sites": [["Na", "2a", 0, 0, 0], ["Na", "8g", 0.0883, 0.3932, 0.4879], ["Eu", "8g", 0.1166, 0.817, 0.4741], ["Si", "8g", 0.1019, 0.2483, 0.9887], ["O", "8g", 0.0325, 0.2083, 0.7458], ["O", "8g", 0.0491, 0.1889, 0.2312], ["O", "8g", 0.1066, 0.3863, 0.0168], ["O", "8g", 0.2045, 0.7677, 0.0659], ["F", "2b", 0, 0, 0.5]], "relaxed_in": "r²SCAN", "starting_structure": "a calculated one from the Materials Project"}, "ground_state": {"method": "r²SCAN", "program": "dft", "energy_above_hull_meV_per_atom": 0, "magnetic_order": "ferromagnetic", "kind_of_order_is_decided_in_this_method": false}, "notes_on_the_results": {"notes": ["At Eu the calculation gives a quadrupole coupling eQVzz of −14.78 mm/s, from Vzz = −11.8 at 34° to its shortest bond (to O) and η = 0.39, with Vzz in 10²¹ V/m².", "No quadrupole coupling is given as a value, since the f shell isn't half full, and this calculation can't be relied on for which of its orbitals are filled.", "No hyperfine field is given, since in our tests at Eu and Gd its contact part was 3 to 8 times the whole measured field.", "The remaining notes are on the crystal's structure and ground state.", "Its Eu has a moment of about 6 μB, which marks it as trivalent, or nearly so. The real trivalent ion has no moment in its ground state, since its orbital moment, which is left out here, cancels its spin. r²SCAN also puts its one empty majority-spin 4f level at or just above the Fermi level, which closes any real gap or makes it far too narrow.", "The magnetic order is undecided, since the lowest states are too close to rank with confidence.", "The gap depends on the order: in r²SCAN and on the same k-points, another state, with opposed spins and no net moment, has a gap that is 0.09 eV wider."]}, "run_times": {"this_property": ["r²SCAN single point with electric field gradients (30 atoms, 160 k-points, spin-polarised): 3.6 min on 16 vCPUs (AMD EPYC)."]}}